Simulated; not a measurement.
{"film": "amorphous In₂O₃", "defect": "one added H", "method": "Plane-wave PAW DFT in VASP 6.6.1, with the potentials In_d, Ga_d_GW, Zn, O and H, at 450 eV, in a periodic amorphous cell of about 72 metal atoms, made self-consistent at the one k-point (¼, ¼, ¼). Each run begins with a rough one in PBEsol, which in a charged cell gives a BRMIX warning, as it starts from neutral atoms. Every run is a single point at a structure that r²SCAN relaxed in our DFT code, in a cell that a learned potential had quenched. A defect's structure is a minimum from a search about one site. It needn't be the lowest there, nor its charge the stable one. The cell has one defect for about 100 O, and a uniform background cancels any charge. Its O are matched to the perfect film's by the least movement, which also names any vacant site, and a distance from the defect is from the nearest of that site and its H. r²SCAN and LAK are meta-GGAs, and HSE06 is a screened hybrid. A quadrupole coupling, as NMR sees it, is C_Q = eQV_zz/h, where V_zz is the largest principal value in size of the electric field gradient at the nucleus, with the atoms at rest and no spin. η is that tensor's asymmetry, from 0 to 1, and near 1 the sign of C_Q means little. Q is 2.85783 for ²H, −25.58 for ¹⁷O, 772 for ¹¹⁵In, 107 for ⁷¹Ga and 122 for ⁶⁷Zn, in mb (Pyykkö, Mol. Phys. 116, 1328, 2018), the last good to 8%. The cores are frozen, so their polarisation is left out. The atoms described are any H, any hydroxyl's O, the nearest metal to any H on metal and, where electrons are trapped, the nearby metal or pair of metals whose spheres gain most s electrons in r²SCAN. Beside an H, those must also match the metals that hold the electrons in our DFT code. If that leaves no O or no metal, the most changed one is added, which is that within 4 Å whose 1s level the defect moves most, up or down. In, Ga and Zn count as bonded to O within 2.65, 2.35 and 2.5 Å, and to H within 2.45, 2.2 and 2.25, and H to O within 1.3.", "film's_making": "The film is modelled by 7 cubic, periodic and stoichiometric cells of 180 atoms, with no surface and no hydrogen of their own. A learned potential cooled each from a melt, at 30 K/ps from 1,900 to 700 K, at no pressure. Most compositions were cooled more slowly, but those like this one then tend to crystallise. 5 more of this film's cells were dropped for beginning to crystallise. r²SCAN relaxed the cells to zero pressure, though a cube keeps a shear stress of about 1 GPa, and aged them: it put a vacancy (neutral, and +2) or a proton at each O, or a hydride beside each metal atom, relaxed, undid that and relaxed again, and kept any form that was over 0.04 eV lower with no O–O or metal–metal bond. A wider search can still find lower ones. A sputtered or ALD film isn't made so, and its structure may differ.", "known_errors": "Against PySCF's r²SCAN with all electrons in 11 small molecules, the gradients at In, Ga and Zn were on average 10 to 12% too small with the usual potentials, and 2 to 4% with semicore ones, which free the next s and p shells. With either they were about 4% too small at O, and 3% too large at H. In four cells of amorphous InGaZnO₄, semicore potentials raised In's by 10%, Ga's by 9% and Zn's by 4%. No value here is corrected for that. In five defects' cells with the usual potentials, a cutoff of 600 eV or four k-points moved an element's in r²SCAN by under 1% on average. No larger cell was tried, and no second code has repeated a film.", "lab_check": "Against seven measured couplings of Zn, Ga and O in crystalline oxides and hydroxides, r²SCAN's median miss was 20%, which misses our bar of 15%, LAK's 20% and HSE06's 18%. r²SCAN's were 20 to 26% too small at three Ga, 43% at the one Zn, and up to 17% too large at three O. With semicore potentials, which we tried afterwards, its median miss was 18%. We found none at In or H, or in a film.", "series": "Quadrupole couplings: added H atoms in amorphous In₂O₃", "cell": {"name": "cell 3, site 75", "atoms_with_no_defect": "In72 O108", "side_Å": 13.46, "film's_density_g/cm³": 6.77}, "charge": "+1", "hydrogen_is": "a hydroxyl", "atoms_within_4_Å_of_the_defect_or_described_below,_by_their_numbers_in_this_cell,_xyz_in_Å": "H 180: 0.00 0.00 0.00; O 109: 0.49 0.86 0.12; O 149: -0.34 -1.66 -0.26; In 28: 2.47 0.28 -0.60; In 0: -0.83 2.50 -0.55; O 169: -0.73 -0.66 2.58; O 164: 1.26 -0.03 -2.47; In 61: 1.27 0.05 2.48; O 84: -2.34 1.55 0.61; In 11: -2.40 -1.50 -0.81; In 16: 0.71 -2.18 -2.04; In 32: 0.01 -2.98 1.28; O 75: -1.26 -1.38 -2.72; O 96: 2.65 -1.79 -0.90; In 42: -1.77 1.23 2.61; In 34: -0.61 0.68 -3.29; O 160: 3.06 0.56 1.45; O 115: 0.29 1.84 2.92; O 90: 1.83 -2.10 2.12; O 98: -1.92 1.93 -2.27; O 173: -3.11 -2.23 0.99", "nuclei": [{"nucleus": "²H of atom 180", "is": "a hydroxyl's H", "neighbours_(and_how_many_O_each_metal_has)": "nearest O at 0.995 and 1.71 Å; its O has In at 2.20 Å (5 O), In at 2.21 Å (5 O), In at 2.62 Å (6 O)", "C_Q_MHz": {"r²SCAN": 0.207, "LAK": 0.205, "HSE06": 0.208}, "η": {"r²SCAN": 0.07, "LAK": 0.07, "HSE06": 0.07}}, {"nucleus": "¹⁷O of atom 109", "is": "a hydroxyl's O", "neighbours_(and_how_many_O_each_metal_has)": "In at 2.20 Å (5 O), In at 2.21 Å (5 O), In at 2.62 Å (6 O); H at 0.995 Å", "from_the_defect_Å": 1.0, "in_the_perfect_film": "In at 2.08 Å (5 O), In at 2.08 Å (5 O), In at 2.30 Å (6 O)", "moved_from_there_Å": 0.2, "in_the_perfect_film_in_r²SCAN": {"C_Q_MHz": 5.84, "η": 0.93}, "C_Q_MHz": {"r²SCAN": 4.98, "LAK": 4.98, "HSE06": 5.1}, "η": {"r²SCAN": 0.73, "LAK": 0.86, "HSE06": 0.68}}, {"nucleus": "¹¹⁵In of atom 28", "is": "the most changed metal within 4 Å", "neighbours": "O at 2.03, 2.10, 2.16, 2.20 and 2.25 Å; nearest metal In at 3.32 Å", "from_the_defect_Å": 2.56, "in_the_perfect_film": "O at 2.05, 2.08, 2.13, 2.19 and 2.23 Å; nearest metal In at 3.13 Å", "moved_from_there_Å": 0.11, "in_the_perfect_film_in_r²SCAN": {"C_Q_MHz": 119, "η": 0.37}, "C_Q_MHz": {"r²SCAN": -208, "LAK": -207, "HSE06": -222}, "η": {"r²SCAN": 0.8, "LAK": 0.79, "HSE06": 0.78}}], "other_atoms_within_4_Å": {"columns": "the atom (and its neighbours), its distance from the defect in Å, C_Q in MHz in the perfect film in r²SCAN, the same here in r²SCAN, LAK and HSE06, and η here in r²SCAN", "rows": ["O 149 (In3) 1.71 4.79 2.98 2.78 3.18 0.59", "In 0 (5 O) 2.69 118 179 177 189 0.95", "O 169 (In3) 2.76 3.36 2.95 2.70 3.15 0.18", "O 164 (In4) 2.77 1.64 1.71 1.55 1.83 0.67", "In 61 (6 O) 2.79 196 255 253 268 0.75", "O 84 (In3) 2.87 4.89 4.87 4.46 5.19 0.44", "In 11 (5 O) 2.94 314 263 260 279 0.07", "In 16 (6 O) 3.07 -268 -236 -235 -251 0.68", "In 32 (5 O) 3.24 -242 -207 -207 -216 0.50", "O 75 (In4) 3.30 -2.14 -2.00 -1.95 -2.02 0.63", "O 96 (In4) 3.32 -2.09 -2.34 -2.21 -2.44 0.31", "In 42 (5 O) 3.38 122 130 129 137 0.60", "In 34 (5 O) 3.41 -147 -142 -140 -150 0.67", "O 160 (In4) 3.43 -1.77 2.07 1.90 2.19 0.62", "O 115 (In3) 3.47 2.56 2.81 2.55 3.03 0.41", "O 90 (In4) 3.50 -1.86 -1.93 -1.86 -1.99 0.61", "O 98 (In3) 3.55 5.42 5.47 5.15 5.72 0.41", "O 173 (In3) 3.95 3.98 3.90 3.64 4.11 0.66"]}, "run_times": ["r²SCAN ground state, with core levels and field gradients, in VASP, 2 runs (180 to 181 atoms): 461 to 530 s each on 16 vCPUs (AMD EPYC, Intel Xeon).", "LAK ground state, with core levels and field gradients, in VASP (181 atoms): 761 s on 16 vCPUs (AMD EPYC).", "HSE06 ground state, with core levels and field gradients, in VASP (181 atoms): 3,194 s on 16 vCPUs (AMD EPYC)."]}